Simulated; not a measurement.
{"step": "Si–Si + HF → Si–F + H–Si", "site": "a vacancy of O", "place": "5.0 Å into the amorphous SiO₂ from interface 1, orthorhombic Hf₀.₅Zr₀.₅O₂(100) under amorphous SiO₂", "stack": "orthorhombic Hf₀.₅Zr₀.₅O₂(100) on amorphous SiO₂", "series": ["the reactions of one O vacancy (at O149, a vacancy of O) in a stack of orthorhombic Hf₀.₅Zr₀.₅O₂(100) on amorphous SiO₂, by the reagent", "the step Si–Si + HF → Si–F + H–Si, at the O vacancy of amorphous SiO₂ in a stack of orthorhombic Hf₀.₅Zr₀.₅O₂(100) on amorphous SiO₂, by its depth at interface 1, orthorhombic Hf₀.₅Zr₀.₅O₂(100) under amorphous SiO₂"], "model": "The clean cell has 261 atoms and is 11.3 × 11.3 Å in the plane. It repeats 13 Å of orthorhombic Hf₀.₅Zr₀.₅O₂ and 13 Å of amorphous SiO₂, with no vacuum. The periodic stack has 13 Å of orthorhombic Hf₀.₅Zr₀.₅O₂(100), at its own lattice, and 13 Å of amorphous SiO₂, with two abrupt interfaces and no hydrogen. The crystal's longest axis is normal to the interfaces, so it is polarised along them, and not across them. The glass was melted and quenched between the crystal's faces, with springs to keep the crystal whole, on the learned potential NEP89, and then annealed on the learned potential PET-MAD, while a restraint kept the layers from polarising along the normal. This one was chosen from 8 that r²SCAN relaxed, by their energies, gaps, built-in fields and odd coordinations. It was made with Hf, of which Zr then replaced half, in an ordered pattern. r²SCAN aged it by keeping whichever of 252 local disturbances lowered it, and relaxed its atoms and its period. It is one model of many possible local structures.", "method": "Plane-wave PAW DFT in our DFT code, with waves that fade out about a cutoff of 510 eV and end at 561, the one k-point (¼, ¼, ¼) and 0.01 eV of Gaussian smearing. A model of springs sketched routes for this step, with its possible partners and the sides from which they meet. A learned potential followed those, and proposed 3 routes. The meta-GGA r²SCAN took a single point at each one's top, and relaxed the ends of each, with all atoms free in a fixed lattice. It ran a climbing-image nudged elastic band of five inner images on 1 of them. The screened hybrid HSE06 then relaxed that route's ends and band again. The values in the double range-separated hybrid HISS are single points on HSE06's structures. The values in r²SCAN+rVV10 and the GGA RPBE are single points on r²SCAN's structures. The periodic images of each stage's fitted dipole are removed by this study's own model of layered dielectrics. Every functional's start, top and end were solved with a search for lower electronic states. This is one step at one site of one model, and another mechanism can be lower. The energies have no vibrations, tunnelling or temperature.", "known_errors": "Against 10 measured activation energies of H₂'s reaction with dangling bonds and of the H's loss, with zero-point terms, HSE06 was 0.35 eV off on average (16% of their size). That missed our marks, but beat predicting no change between like cases. The others' mean misses were: HISS 0.36 eV (17%), r²SCAN 0.39 eV (18%). At the Si and Ge of a channel, its barriers counted from H₂ in the gas were on average 0.33 eV too low (21%), and its energies to free an H atom 0.48 eV too high (18%). Some of the measured barriers count from H₂ dissolved in the oxide, which could move that first error by 0.1 eV (6%) either way. Those are all in Si, SiGe, SiC or SiO₂, and no other material's, passivant's or step's energy was checked. In 162 cases drawn at random, a wider search from another seed found a top over 0.1 eV lower in r²SCAN for 11, by up to 1.05 eV (65% of its barrier). In 124 cases, VASP's r²SCAN barrier on the same structures differed by 0.01 eV on average (0.9%). A site alone was relaxed once from the clean stack's structure, with no search for lower forms. ", "notes": ["In HSE06 and r²SCAN an atom over 5 Å away moves by over 0.4 Å between the ends, so the energies may include a change in the stack itself."], "conventions": "The reaction energy is the end's less the start's. Each is this route's own local minimum, with the reactants or the products side by side, and their lowest form can lie well under it. Atoms keep their numbers in the clean stack, but for added ones and the site's own H, which follow those, and z runs across the layers. Each near atom is given in one periodic image, so a bond may cross the cell's edge. An IAO charge is an atom's charge in our DFT code's intrinsic atomic orbitals.", "bonds_in_HSE06": {"broken": ["Si182–Si185", "F262–H263"], "formed": ["Si182–F262", "Si185–H263"]}, "barrier_eV": {"HSE06": 1.44, "HISS": 1.53, "r²SCAN": 1.27, "r²SCAN+rVV10": 1.25, "RPBE": 1.51}, "reverse_barrier_eV": {"HSE06": 2.98, "HISS": 3.21, "r²SCAN": 3.07, "r²SCAN+rVV10": 3.08, "RPBE": 2.87}, "reaction_energy_eV": {"HSE06": -1.54, "HISS": -1.68, "r²SCAN": -1.81, "r²SCAN+rVV10": -1.82, "RPBE": -1.36}, "eV over the neutral site alone and HF in the gas": {"start": {"HSE06": -0.27, "HISS": -0.29, "r²SCAN": -0.42, "r²SCAN+rVV10": -0.57, "RPBE": -0.14}, "top": {"HSE06": 1.17, "HISS": 1.24, "r²SCAN": 0.84, "r²SCAN+rVV10": 0.69, "RPBE": 1.37}, "end": {"HSE06": -1.81, "HISS": -1.97, "r²SCAN": -2.23, "r²SCAN+rVV10": -2.39, "RPBE": -1.51}}, "agreement_of_the_functionals": {"spread_of_the_barrier": "0.28 eV, or 19% of HSE06's barrier", "all_give_the_reaction_energy_one_sign": true}, "paths": {"HSE06": {"distance_along_it_angstrom": [0.0, 1.63, 3.12, 4.87, 6.2, 7.16, 8.21], "uncorrected_energy_eV": [0.0, 0.11, 0.33, 1.44, -1.03, -1.44, -1.54], "lengths_angstrom": {"Si182–Si185": [2.38, 2.38, 2.39, 2.69, 3.36, 3.64, 3.77], "Si182–F262": [4.94, 3.82, 2.9, 2.02, 1.6, 1.59, 1.58], "Si185–H263": [4.29, 3.41, 2.56, 1.87, 1.43, 1.43, 1.44], "F262–H263": [0.94, 0.93, 0.93, 1.11, 1.86, 1.93, 2.01]}}, "r²SCAN": {"distance_along_it_angstrom": [0.0, 1.27, 2.61, 4.13, 5.35, 6.84, 8.67], "uncorrected_energy_eV": [0.0, 0.03, 0.12, 0.55, 1.27, -1.35, -1.81], "lengths_angstrom": {"Si182–Si185": [2.38, 2.38, 2.39, 2.44, 2.7, 3.42, 3.79], "Si182–F262": [5.15, 4.32, 3.33, 2.71, 2.08, 1.6, 1.58], "Si185–H263": [4.4, 3.96, 3.27, 2.4, 1.88, 1.43, 1.44], "F262–H263": [0.94, 0.94, 0.93, 0.93, 1.12, 1.9, 2.05]}}}, "hydrogen's_vibrations_in_r²SCAN": {"moving_atoms_with_all_others_held": ["H263"], "harmonic_modes_per_cm": {"start": [607, 718, 3512], "top": ["445i", 805, 1667], "end": [844, 902, 2438]}, "zero_point_energy_to_add_eV": {"barrier": {"H": -0.147, "D": -0.104}, "reverse_barrier": {"H": -0.106, "D": -0.075}, "reaction_energy": {"H": -0.041, "D": -0.029}}}, "rates": {"about": "Estimates as (kT/h) exp(−barrier/kT), with any zero-point term above, and with no entropy or tunnelling. They are for atoms that already lie as at that end, so the supply of a reactant isn't in them. A barrier under 0.15 eV has none, nor has a path with no top between its ends, or an end that is held or that lies over a dip. The isotope ratio is from the harmonic partition functions of the modes above. An error of 0.1 eV is a factor of 18 at 125 °C, and of 6 at 400 °C.", "forward at 125 °C": {"log10_per_second": {"HSE06": -3.4, "HISS": -4.6, "r²SCAN": -1.3, "r²SCAN+rVV10": -1.0, "RPBE": -4.3}, "spread_in_decades": 3.6, "rate_over_that_with_D_for_every_moving_H": 4.0}, "forward at 400 °C": {"log10_per_second": {"HSE06": 3.5, "HISS": 2.8, "r²SCAN": 4.7, "r²SCAN+rVV10": 4.9, "RPBE": 2.9}, "spread_in_decades": 2.1, "rate_over_that_with_D_for_every_moving_H": 2.4}, "reverse at 125 °C": {"log10_per_second": {"HSE06": -23.5, "HISS": -26.4, "r²SCAN": -24.6, "r²SCAN+rVV10": -24.7, "RPBE": -22.1}, "spread_in_decades": 4.3, "rate_over_that_with_D_for_every_moving_H": 2.6}, "reverse at 400 °C": {"log10_per_second": {"HSE06": -8.4, "HISS": -10.1, "r²SCAN": -9.0, "r²SCAN+rVV10": -9.1, "RPBE": -7.5}, "spread_in_decades": 2.6, "rate_over_that_with_D_for_every_moving_H": 1.9}}, "electrons_in_HSE06": {"gap of orthorhombic Hf₀.₅Zr₀.₅O₂, eV": 5.57, "start": {"iao_charges": {"F262": -0.53, "H263": 0.47, "Si182": 1.39, "Si185": 1.39}, "localised orbitals over the valence edge of orthorhombic Hf₀.₅Zr₀.₅O₂": [{"eV": 0.68, "spin": "both", "filling": 1.0, "largest_shares": {"Si182": 0.25, "Si185": 0.24, "O209": 0.11, "O210": 0.09}}]}, "top": {"iao_charges": {"F262": -0.5, "H263": 0.24, "Si182": 1.59, "Si185": 1.4}, "localised orbitals over the valence edge of orthorhombic Hf₀.₅Zr₀.₅O₂": [{"eV": 0.96, "spin": "both", "filling": 1.0, "largest_shares": {"H263": 0.22, "F262": 0.17, "Si185": 0.16, "Si182": 0.09}}]}, "end": {"iao_charges": {"F262": -0.54, "H263": -0.17, "Si182": 1.89, "Si185": 1.56}, "localised orbitals over the valence edge of orthorhombic Hf₀.₅Zr₀.₅O₂": [{"eV": -0.17, "spin": "both", "filling": 1.0, "largest_shares": {"H263": 0.19, "O209": 0.06, "O224": 0.06, "O135": 0.04}}]}}, "ends_in_HSE06": {"start": [{"atom": "F262", "bonds_angstrom": {"H263": 0.938}}, {"atom": "H263", "bonds_angstrom": {"F262": 0.938}}, {"atom": "Si182", "bonds_angstrom": {"O211": 1.601, "O148": 1.612, "O210": 1.631, "Si185": 2.377}, "bond_angles_degrees": [92.1, 104.5, 107.3, 108.4, 114.2, 126.8]}, {"atom": "Si185", "bonds_angstrom": {"O224": 1.615, "O209": 1.638, "O194": 1.647, "Si182": 2.377}, "bond_angles_degrees": [92.7, 104.9, 109.8, 110.1, 111.5, 124.8]}], "end": [{"atom": "F262", "bonds_angstrom": {"Si182": 1.581}}, {"atom": "H263", "bonds_angstrom": {"Si185": 1.443}}, {"atom": "Si182", "bonds_angstrom": {"F262": 1.581, "O210": 1.589, "O211": 1.592, "O148": 1.609}, "bond_angles_degrees": [101.9, 105.4, 108.5, 111.9, 113.8, 115.5]}, {"atom": "Si185", "bonds_angstrom": {"H263": 1.443, "O224": 1.607, "O209": 1.627, "O194": 1.638}, "bond_angles_degrees": [105.2, 108.0, 108.4, 110.0, 111.1, 114.1]}]}, "near_atoms_in_HSE06_angstrom": {"start": {"H263": [0.53, 0.97, 3.05], "F262": [-0.1, 0.34, 3.34], "Si182": [-0.79, -1.02, -1.36], "Si185": [1.12, 0.38, -1.15], "O224": [1.78, 0.84, 0.25], "O226": [-1.04, 2.2, -1.03], "O211": [-2.13, -0.24, -1.74], "O148": [-1.17, -2.27, -0.42], "O209": [2.1, -0.71, -1.88], "O210": [-0.22, -1.7, -2.73], "O194": [1.05, 1.65, -2.19], "O217": [-2.3, 1.72, 1.25], "Si155": [-2.36, 2.49, -0.16], "Si181": [-0.34, 2.43, -2.47], "Si156": [2.49, 1.96, 1.14], "Si173": [-1.17, -3.3, 0.81], "Si162": [1.36, -1.55, -3.06], "O221": [-1.65, -2.46, 2.08], "O146": [1.65, 2.12, 2.54], "Si172": [-3.62, 0.25, -1.41], "O228": [0.31, -3.84, 1.09], "O140": [-2.86, -0.22, 2.94], "O206": [-4.13, -0.58, -0.13], "Si184": [-2.53, -1.77, 3.2], "O254": [1.41, -0.61, -4.36], "O245": [2.96, -1.21, 3.91], "O258": [-1.67, -1.87, 4.56], "Si163": [2.01, 3.32, 3.62], "O212": [0.67, 3.5, 4.49], "O150": [0.97, 1.52, 6.32]}, "top, those over 0.1 Å from the start": {"H263": [0.0, 0.0, 0.0], "F262": [-0.78, -0.35, 0.7], "Si182": [-0.82, -1.1, -1.18], "Si185": [1.34, 0.5, -1.2], "O224": [2.16, 1.0, 0.09], "O148": [-1.23, -2.52, -0.52], "O209": [2.21, -0.64, -1.96], "O210": [-0.15, -1.6, -2.57], "O194": [1.09, 1.73, -2.26], "O217": [-2.27, 1.85, 1.28], "Si156": [2.71, 2.08, 1.14], "O221": [-1.79, -2.51, 2.04], "O146": [1.75, 2.2, 2.44], "O228": [0.34, -3.69, 1.21], "O140": [-2.53, -0.09, 3.01]}, "end, those over 0.1 Å from the start": {"H263": [0.67, 0.59, -0.28], "F262": [-0.87, -0.63, 0.16], "Si182": [-1.26, -1.37, -1.17], "Si185": [1.76, 0.89, -1.19], "O224": [2.95, 1.44, -0.26], "O226": [-1.01, 2.15, -1.18], "O211": [-2.32, -0.48, -1.95], "O148": [-1.81, -2.78, -0.62], "O209": [2.28, -0.45, -1.94], "O210": [-0.05, -1.56, -2.18], "O194": [1.25, 1.96, -2.33], "O217": [-2.24, 1.76, 1.11], "Si155": [-2.35, 2.42, -0.34], "Si181": [-0.26, 2.51, -2.56], "Si156": [3.13, 2.34, 1.05], "Si173": [-1.31, -3.43, 0.79], "Si162": [1.39, -1.4, -2.88], "O221": [-1.88, -2.6, 2.03], "O146": [1.99, 2.31, 2.23], "Si172": [-3.73, 0.18, -1.54], "O228": [0.28, -3.33, 0.88], "O140": [-2.26, -0.06, 2.96], "O206": [-4.24, -0.57, -0.21], "Si184": [-2.46, -1.64, 3.16], "O254": [1.21, -0.63, -4.3], "Si163": [2.15, 3.29, 3.54], "O212": [0.77, 3.33, 4.39]}}, "run_times": ["r²SCAN relaxation in our DFT code (261 atoms): 148 s on 16 vCPUs (AMD EPYC).", "r²SCAN single point with a search for lower states in our DFT code, 5 runs (260 to 262 atoms): 239 to 686 s each on 16 vCPUs (AMD EPYC, AMD EPYC 9755).", "sketches of the reaction's routes from a model of springs: 3 s on 2 vCPUs (Intel Xeon).", "searches for saddles and their ends with a learned potential, and not DFT (262 atoms): 55 s on one shared H100.", "r²SCAN single point in our DFT code, 3 runs (262 atoms): 83 to 351 s each on 16 vCPUs (AMD EPYC, Intel Xeon).", "r²SCAN relaxation of a reaction's end in our DFT code, 7 runs (260 to 262 atoms): 205 to 533 s each on 16 vCPUs (AMD EPYC, Intel Xeon).", "r²SCAN elastic band in our DFT code (262 atoms): 2,978 s on 16 vCPUs (Intel Xeon).", "HSE06 relaxation in our DFT code (261 atoms): 552 s on 16 vCPUs (AMD EPYC).", "HSE06 single point with a search for lower states in our DFT code (261 atoms): 51 s on one H200.", "HSE06 relaxation of a reaction's end in our DFT code, 2 runs (262 atoms): 677 to 1,539 s each on 16 vCPUs (AMD EPYC, Intel Xeon).", "HSE06 elastic band in our DFT code (262 atoms): 5,291 s on 32 vCPUs (AMD EPYC).", "HSE06 single point with a search for lower states in our DFT code, 4 runs (260 to 262 atoms): 56 to 70 s each on one H100.", "HSE06 relaxation of a reaction's end in our DFT code (260 atoms): 23 s on one H100.", "HISS single point with a search for lower states in our DFT code, 5 runs (260 to 262 atoms): 76 to 96 s each on one H100.", "RPBE single point with a search for lower states in our DFT code, 5 runs (260 to 262 atoms): 141 to 481 s each on 16 vCPUs (AMD EPYC, Intel Xeon).", "r²SCAN+rVV10 single point with a search for lower states in our DFT code, 5 runs (260 to 262 atoms): 201 to 356 s each on 16 vCPUs (AMD EPYC, Intel Xeon).", "r²SCAN displacements of hydrogen in our DFT code, 3 runs (262 atoms): 208 to 582 s each on 16 vCPUs (AMD EPYC, Intel Xeon)."]}